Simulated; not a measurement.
{"formula": "V4Mn5Si", "space_group": "P4/mmm", "property": "magnetocrystalline anisotropy and orbital moments", "method": {"name": "r²SCAN with spin–orbit coupling, in the projected form, by second variation, summed by tetrahedra", "program": "dft", "known_error": "On 20 ferromagnetic metals in our tests, given their measured structures and orders, it had the measured easy direction for 16 and the anisotropy constant within a factor of two for 10, but another order can reverse its sign. r²SCAN has no unique form for spins that can tilt. On 60 random magnets with small cells, in the DFT code but with smearing, older PAW data and coarser k-meshes, the spin–orbit part in its multicollinear form, which we trust less, differed from the projected form's by a median of 21%, and had the other sign for 6. In the projected form, second variation came within 10% of self-consistent runs for 56 of the 58 of those that had both."}, "notes": ["These values belong to the calculated collinear order, which may well not be the real one, and another order would have others.", "The anisotropy is for 0 K, and includes the dipolar energy. We haven't tested the orbital moments against measurements.", "The remaining notes are on the crystal's structure and ground state.", "r²SCAN can give a metal moments that are too large, or that the real one lacks, and can choose the wrong order.", "r²SCAN's large moments on V made several metals' volumes over 5% too large in our tests."], "structure": {"cell": {"a": 3.032, "c": 14.235}, "sites": [["V", "2g", 0, 0, 0.1043], ["V", "2g", 0, 0, 0.3122], ["Mn", "1c", 0.5, 0.5, 0], ["Mn", "2h", 0.5, 0.5, 0.2056], ["Mn", "2h", 0.5, 0.5, 0.4085], ["Si", "1b", 0, 0, 0.5]], "relaxed_in": "r²SCAN", "starting_structure": "a calculated one from the Alexandria database"}, "values": {"anisotropy_constant_MJ_per_m3": -0.47, "anisotropy_energy_meV_per_magnetic_atom": -0.043, "easy_plane_at_right_angles_to": "c", "direction_is_clear_of_the_k_point_error": true, "field_that_turns_it_out_of_the_plane_T": 3.2, "spin_magnetisation_T": 0.37, "orbital_moments_μB": {"spins along c": {"V1": -0.024, "V2": -0.021, "Mn1": 0.01, "Mn2": 0.01, "Mn3": 0.007, "Si": -0.003}, "spins along a": {"V1": -0.024, "V2": -0.022, "Mn1": 0.01, "Mn2": 0.011, "Mn3": 0.019, "Si": -0.001}}}, "ground_state": {"method": "r²SCAN", "program": "dft", "energy_above_hull_meV_per_atom": 58, "magnetic_order": "ferrimagnetic"}, "notes_on_the_results": {"notes": ["In the calculated order, spins are opposed in all of the Mn3–V2 pairs at 2.54 Å and in all of the Mn2–V1 pairs at 2.58 Å. An element's sites are numbered as they come in the structure. The real crystal's pattern can be another.", "Spin–orbit coupling is added to the collinear state by second variation. In r²SCAN the spin moments within atomic spheres are V1 −2.07, V2 −1.82, Mn1 2.87, Mn2 2.86, Mn3 2.58, Si −0.12 μB. The magnetic atoms are taken to be those of V1, V2, Mn1, Mn2 and Mn3.", "The spins lie in the plane at right angles to c. Along c they cost 0.043 meV per magnetic atom more, so K = −0.47 MJ/m³, to within about 0.01 from the k-points and how they are summed.", "In meV per magnetic atom, the energy along a less that along c is made of −0.047 from spin–orbit coupling in second variation with smearing, −0.001 from removing the smearing and +0.005 from the dipolar fields between the atoms (without a sample's shape). Half the change in each element's spin–orbit energy is V −0.004, Mn −0.043, Si +0.001. That splits what two elements cause together equally between them, and would add up to the first part if second order were exact.", "Orbital moments are means over a site's atoms, projected on orthogonalised (Löwdin) atomic orbitals, in second variation, and positive where parallel to the atom's spin.", "As a magnet it has no easy axis, and so no magnetic hardness.", "The dipolar part is summed over the spin density of the run without spin–orbit coupling. It leaves out each atom's field on itself, taking an atom to be all the points that lie nearest to it.", "In its projected form, r²SCAN sees the spin density only along the direction that is being tested, so a tilt of the spins away from that direction has no exchange field.", "The finest k-mesh has 2,304 points. The directions' energies are summed on it by tetrahedra, which have no smearing but converge more slowly with the k-mesh. The density, the spin and orbital moments and the elements' shares have a Gaussian smearing of 0.1 eV. The PAW data and the cutoff, of 528 eV, are the defaults of the DFT code."]}, "run_times": {"this_property": ["r²SCAN single point (10 atoms, 288 k-points, spin-polarised): 35 s on 4 vCPUs (Intel Xeon).", "NumPy and SciPy, dipolar sum over the spin density: 9 s on 4 vCPUs (Intel Xeon).", "r²SCAN single point with force-theorem magnetic anisotropy, continued from the converged state (10 atoms, 288 k-points, 2,304-point k-mesh for the non-self-consistent bands, spin-polarised): 5.7 min on 4 vCPUs (Intel Xeon).", "Together these used 26 vCPU-minutes."]}}